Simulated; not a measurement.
{"formula": "SrRhAuGa2", "space_group": "P4/nmm", "property": "optical response and colour of a metal", "method": {"name": "r²SCAN", "program": "dft", "known_error": "In our tests on 21 metals, its reflectance near 633 nm missed the measured one by 4 percentage points in the median, but by 19 to 28 in copper, TiN and AuAl₂, and in an earlier test by 38 in VN."}, "notes": ["The spectrum is that of independent particles, without local fields or spin–orbit coupling. The free electrons' damping isn't calculated, but taken as 0.1 eV. The transitions between bands are smeared by 0.1 eV, and their lifetimes, which would smooth peaks and dips, are left out.", "A reflectance is a flat surface's at normal incidence, and the colour is that of its mirror reflection in daylight. They and ε are means over polarisations. The film is free-standing and has that mean ε, and the sunlight is AM1.5G. The sphere is far smaller than the wavelength, and a value for a range is a mean over photon energy. The dip is the lowest clear local minimum from 390 to 750 nm, and its place is only rough.", "r²SCAN puts the filled d bands of Au too high, so any transitions from them begin too low, in a true metal by some tenths of an eV.", "The lowest plasmon is taken as the first energy at which ε₁ rises through zero with an ε₂ under 2, or under 5 if that zero is sharp. The strongest peak of energy loss can lie far higher. Over 8 eV ε₁ often grazes zero, so the plasmon can be many eV wide, and another zero could have counted. Its energy hasn't been tested against measurement."], "structure": {"origin_choice": 2, "cell": {"a": 4.376, "c": 10.542}, "sites": [["Sr", "2c", 0.25, 0.25, 0.2346], ["Rh", "2a", 0.75, 0.25, 0], ["Au", "2c", 0.25, 0.25, 0.6395], ["Ga", "2b", 0.75, 0.25, 0.5], ["Ga", "2c", 0.25, 0.25, 0.8912]], "relaxed_in": "r²SCAN", "starting_structure": "a calculated one from the Open Quantum Materials Database"}, "values": {"unscreened_plasma_energy_of_free_electrons_eV": 4.54, "least_unscreened_plasma_energy_over_polarisations_eV": 3.95, "polarisation_of_plasmon_and_onset": "across c", "lowest_plasmon_eV": 12.44, "interband_onset_eV": null, "reflectance_percent": {"450 nm": 55, "550 nm": 66, "633 nm": 64, "650 nm": 63}, "permittivity_at_633_nm": {"ε1": -9.4, "ε2": 22}, "dip_in_reflectance": {"wavelength_nm": 740, "reflectance_percent": 59}, "interband_ε2": {"0.5 eV": 53, "0.75 eV": 34, "1 eV": 32, "1.25 eV": 30, "1.5 eV": 24, "2 eV": 21, "3 eV": 8.9, "5 eV": 7.3}, "plasmonic_quality_−ε1/ε2_at_633_nm": 0.42, "colour_CIELAB": {"L*": 84, "a*": -4, "b*": 8, "C*": 9}, "sunlight_absorbed_by_an_opaque_piece_percent": 36, "daylight_through_a_10_nm_film_percent": 26, "width_of_hyperbolic_range_eV": 0.0, "absorption_of_a_small_sphere_in_water_um2_per_um3": {"400 to 700 nm": 21, "700 to 1350 nm": 5.3}, "mean_interband_ε2_from_800_to_2500_nm": 33}, "ground_state": {"method": "r²SCAN", "program": "dft", "energy_above_hull_meV_per_atom": 15, "magnetic_order": "none"}, "notes_on_the_results": {"notes": ["The free electrons' plasma energy is 4.54 eV (4.8 across c and 4.0 along c). The plasmon is given for light polarised across c, where the crystal conducts best. That polarisation's ε₁ first rises through zero at 4.75 eV, but with an ε₂ of 4.2 that is too damped to count as a plasmon. With such a loss a zero counts only if its width is under a fifth of its energy, and this one's width is 3.83 eV. The lowest zero that is sharp, or has little loss, is the plasmon at 12.44 eV.", "Up to 8 eV, the mean ε₂ of the transitions between bands has a local peak of 7.3 at 5.0 eV. For light polarised across c, the ε₂ of the transitions between bands is already over 1 at 0.3 eV, the lowest energy that is looked at, so no onset is given. A clear window, in which it stays under 1 just above the plasmon, is looked for only where the plasmon lies under 5 eV.", "At 633 nm, by axis, ε is −12 + 25i across c and −3.8 + 17i along c. Depending on the polarisation, it reflects 67% across c and 56% along c, a contrast of 11 points.", "Between 0.5 and 5 eV, a small sphere of it in water absorbs with its most prominent peak at 3.76 eV, where its cross-section for each volume is 79 μm² per μm³ and ε is −2.7 + 4.2i for the polarisation that absorbs most. The sphere's plasmon needs ε₁ near −3.5 and a small ε₂.", "From 5.96 eV to 8 eV, the highest that is looked at, ε₁ is negative for one polarisation and positive for another, and that is the widest of several such stretches. But to count as hyperbolic it has to be larger in size than ε₂ in both, and no such range is 0.05 eV wide. Within that stretch it comes nearest at 6.72 eV, where ε is 0.69 + 3.6i across c and −1.7 + 2.6i along c."]}, "run_times": {"this_property": ["r²SCAN single point with independent-particle optics (10 atoms, 294 k-points, 147-point k-mesh for the optics, 153 bands, k·p interpolation between the k-points): 65 s on 4 vCPUs (AMD EPYC)."]}}